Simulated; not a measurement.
{"formula": "Mg8Ag6Sn", "space_group": "R-3", "property": "optical response and colour of a metal", "method": {"name": "r²SCAN", "program": "dft", "known_error": "In our tests on 21 metals, its reflectance near 633 nm missed the measured one by 4 percentage points in the median, but by 19 to 28 in copper, TiN and AuAl₂, and in an earlier test by 38 in VN."}, "notes": ["The spectrum is that of independent particles, without local fields or spin–orbit coupling. The free electrons' damping isn't calculated, but taken as 0.1 eV. The transitions between bands are smeared by 0.1 eV, and their lifetimes, which would smooth peaks and dips, are left out.", "A reflectance is a flat surface's at normal incidence, and the colour is that of its mirror reflection in daylight. They and ε are means over polarisations. The film is free-standing and has that mean ε, and the sunlight is AM1.5G. The sphere is far smaller than the wavelength, and a value for a range is a mean over photon energy.", "r²SCAN puts the filled d bands of Ag too high, so any transitions from them begin too low, in a true metal by some tenths of an eV.", "The lowest plasmon is taken as the first energy at which ε₁ rises through zero with an ε₂ under 2, or under 5 if that zero is sharp. The strongest peak of energy loss can lie far higher. Over 8 eV ε₁ often grazes zero, so the plasmon can be many eV wide, and another zero could have counted. Its energy hasn't been tested against measurement."], "structure": {"cell": {"a": 7.995, "c": 17.034}, "sites": [["Mg", "6c", 0, 0, 0.3324], ["Mg", "18f", 0.0019, 0.3376, 0.7836], ["Ag", "18f", 0.0007, 0.3409, 0.9489], ["Sn", "3a", 0, 0, 0]], "relaxed_in": "r²SCAN", "starting_structure": "a calculated one from the Alexandria database"}, "values": {"unscreened_plasma_energy_of_free_electrons_eV": 4.8, "least_unscreened_plasma_energy_over_polarisations_eV": 4.3, "polarisation_of_plasmon_and_onset": "across c", "lowest_plasmon_eV": 9.15, "interband_onset_eV": null, "reflectance_percent": {"450 nm": 66, "550 nm": 65, "633 nm": 68, "650 nm": 68}, "permittivity_at_633_nm": {"ε1": -12, "ε2": 16}, "interband_ε2": {"0.5 eV": 129, "0.75 eV": 55, "1 eV": 32, "1.25 eV": 27, "1.5 eV": 20, "2 eV": 15, "3 eV": 9.1, "5 eV": 2.4}, "plasmonic_quality_−ε1/ε2_at_633_nm": 0.75, "colour_CIELAB": {"L*": 85, "a*": 2, "b*": 0, "C*": 2}, "sunlight_absorbed_by_an_opaque_piece_percent": 27, "daylight_through_a_10_nm_film_percent": 27, "width_of_hyperbolic_range_eV": 0.0, "absorption_of_a_small_sphere_in_water_um2_per_um3": {"400 to 700 nm": 17, "700 to 1350 nm": 3.8}, "mean_interband_ε2_from_800_to_2500_nm": 45}, "ground_state": {"method": "r²SCAN", "program": "dft", "energy_above_hull_meV_per_atom": 115, "magnetic_order": "none"}, "notes_on_the_results": {"notes": ["The free electrons' plasma energy is 4.80 eV (5.0 across c and 4.3 along c). The plasmon is given for light polarised across c, where the crystal conducts best. With the transitions between bands, the lowest plasmon lies at 9.15 eV, where that polarisation's ε₁ rises through zero and ε₂, with the free electrons' part, is 0.92.", "For light polarised across c, the ε₂ of the transitions between bands is already over 1 at 0.3 eV, the lowest energy that is looked at, so no onset is given. A clear window, in which it stays under 1 just above the plasmon, is looked for only where the plasmon lies under 5 eV.", "At 633 nm, by axis, ε is −14 + 15i across c and −5.8 + 17i along c. Depending on the polarisation, it reflects 72% across c and 59% along c, a contrast of 13 points.", "The absorption of a small sphere of it in water has no strong, clear peak between 0.5 and 5 eV, but rises to 215 μm² per μm³ by 5 eV. The sphere's plasmon needs ε₁ near −3.5 and a small ε₂."]}, "run_times": {"this_property": ["r²SCAN single point with independent-particle optics (15 atoms, 6×6×6 k-mesh, 196 bands, k·p interpolation between the k-points): 26 s on 16 vCPUs (AMD EPYC)."]}}